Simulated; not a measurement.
{"formula": "ScNi2Ge2Si", "space_group": "I4/mmm", "property": "orbital make-up of the electronic states", "method": {"name": "r²SCAN, with Löwdin's projections of the states", "program": "our DFT code", "known_error": "In our tests on 61 crystals, our DFT code and VASP agreed within 0.05 eV on a centre and 1 point on a share nine times in ten, but another choice of orbitals often changes a share by 10 to 60% of itself, and typically moves a centre by 0.1 eV, or by 0.3 for an early metal's d and 0.7 for a metal's p."}, "notes": ["Our DFT code projects the states on free atoms' orbitals, made orthogonal by Löwdin's method, and our own script averages over energy, so counts and shares are approximate.", "A shell's centre is the mean energy of the middle 80% of its filled states, over all its element's atoms, and its marks are the means around their 10% and 90% points. Its count includes its share of the bonds, so a formally empty shell has one too.", "Energies are from the Fermi level, and states are counted down to −12 eV, or −17 for Sc 3d, Ge 4s, Ge 4p and Si 3p. A shell may have gaps between its marks, so its centre is a mean and needn't be a level. Weight in a distant band can pull a mark far out, and the centre too.", "Densities of states are of both spins, and are converged to about 5%, except beside narrow peaks and in dips. Those at the Fermi level are averaged over about 0.1 eV, so beside a steep edge they take in its tail.", "The rest of the states lies in shells that aren't named, such as most elements' outer s, or in no orbital, as between the atoms. Most metals' empty p shells aren't projected on, so their neighbours' counts and shares take in part of that weight.", "The d shell of Sc is wide enough to take in part of the neighbours' states, so its weight in the filled states and at the Fermi level can be too high."], "values": {"filled_shells": {"Sc 3d": {"electrons_per_atom": 1.9, "centre_eV": -2.18, "lower_mark_eV": -6.7, "upper_mark_eV": -0.3}, "Ni 3d": {"electrons_per_atom": 8.9, "centre_eV": -2.54, "lower_mark_eV": -4.1, "upper_mark_eV": -1.2}, "Ge 4s": {"electrons_per_atom": 1.4, "centre_eV": -9.18, "lower_mark_eV": -12.3, "upper_mark_eV": -3.8}, "Ge 4p": {"electrons_per_atom": 2.8, "centre_eV": -4.2, "lower_mark_eV": -9.5, "upper_mark_eV": -1.0}, "Si 3p": {"electrons_per_atom": 3.2, "centre_eV": -3.61, "lower_mark_eV": -5.6, "upper_mark_eV": -0.9}}, "states_at_the_fermi_level_per_eV_per_atom": 0.46, "mean_states_per_eV_per_atom_in_ranges_from_the_fermi_level": {"−1.5 to 0 eV": 0.57, "−0.3 to 0 eV": 0.53, "0 to 0.3 eV": 0.42, "0 to 1.5 eV": 0.31}, "shares_at_the_fermi_level_percent": {"Ni 3d": 34, "Sc 3d": 26, "Si 3p": 15, "Ge 4p": 13, "Ge 4s": 3, "the rest": 9}, "states_at_the_fermi_level_per_eV_per_atom_of_its_element": {"Sc 3d": 0.72, "Ni 3d": 0.48, "Ge 4s": 0.039, "Ge 4p": 0.19, "Si 3p": 0.41}}, "structure": {"cell": {"a": 3.916, "c": 23.475}, "sites": [["Sc", "4e", 0, 0, 0.1561], ["Ni", "4d", 0, 0.5, 0.25], ["Ni", "4e", 0, 0, 0.3961], ["Ge", "8g", 0, 0.5, 0.0532], ["Si", "4e", 0, 0, 0.3016]], "relaxed_in": "r²SCAN", "starting_structure": "a calculated one, made by putting other elements into a structure from the Materials Project or the Crystallography Open Database and relaxing it with the learned potential PET-OMat"}, "ground_state": {"method": "r²SCAN", "program": "our DFT code", "energy_above_hull_meV_per_atom": 45, "magnetic_order": "none"}, "notes_on_the_results": {"notes": ["Within 1.5 eV of the Fermi level the density of states, per eV and atom and averaged over about 0.1 eV, is highest (0.72) at −1.35 eV. Within 1.5 eV of the Fermi level it is lowest (0.21) at +1.35 eV."]}, "run_times": {"this_property": ["Our DFT code, r²SCAN single point with density of states (12 atoms, 9×9×9 k-mesh, 17×17×17 k-mesh for the density of states): 38 s on 16 vCPUs (AMD EPYC)."]}}